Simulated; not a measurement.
{"formula": "Ba3Ta2O8", "space_group": "R-3m", "property": "large polarons", "method": {"name": "r²SCAN, by Fröhlich's model and Feynman's solution of it, from the band masses, the Born charges and the vibrations at Γ", "program": "dft", "known_error": "In our tests on six simple semiconductors and halides, the electrons' coupling lay within 20% of the value that follows from measurements in five (listed by Devreese, arXiv:cond-mat/0004497) and was half of it in CuCl (whose measured phonon we took from memory), and holes, edges of d or f bands and compounds of Pb, Bi or Po weren't tested."}, "notes": ["The values leave out spin–orbit coupling.", "The remaining notes are on the crystal's structure and ground state.", "In a wide-gap oxide of Ti, V, Nb, Ta, Mo or W, the gap in r²SCAN is typically 0 to 15% below the measured edge of absorption, by our tests."], "values": {"electron_frohlich_coupling": null, "electron_polaron_binding_meV": null, "electron_polaron_mass_m_e": null, "hole_frohlich_coupling": null, "hole_polaron_binding_meV": null, "hole_polaron_mass_m_e": null, "mean_longitudinal_polar_phonon_meV": null}, "structure": {"cell": {"a": 6.073, "c": 21.344}, "sites": [["Ba", "3a", 0, 0, 0], ["Ba", "6c", 0, 0, 0.199], ["Ta", "6c", 0, 0, 0.4055], ["O", "6c", 0, 0, 0.3193], ["O", "18h", 0.1662, 0.8338, 0.5656]], "relaxed_in": "r²SCAN", "starting_structure": "a calculated one, made by putting other elements into a structure from the Materials Project or the Crystallography Open Database and relaxing it with the learned potential PET-OMat"}, "ground_state": {"method": "r²SCAN", "program": "dft", "energy_above_hull_meV_per_atom": 51, "magnetic_order": "none"}, "notes_on_the_results": {"notes": ["A vibration at Γ is imaginary, at 47i cm⁻¹, so the crystal would distort. That vibration's kinetic energy is 100% O. The model can't be solved with that vibration. ε∞, which doesn't depend on the vibrations, is 3.46."]}, "run_times": {"this_property": ["r²SCAN DFPT Γ-point phonons, permittivity and Born charges with their ground state (13 atoms, 50 k-points, further k-points of its own for the field's response): 28 s on 16 vCPUs (AMD EPYC).", "r²SCAN single point with band energies, 3 runs (13 atoms, 50 k-points): from 7 s (bands at 6 k-points) to 12 s (bands at 56 k-points) on 4 vCPUs (AMD EPYC), summing to 27 s.", "r²SCAN single point with band energies (13 atoms, 50 k-points, bands at 98 k-points): 9 s on 16 vCPUs (AMD EPYC).", "Together these used 12 vCPU-minutes."]}}